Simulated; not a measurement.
{"formula": "PrNHCl", "space_group": "P6_3mc", "property": "orbital make-up of the electronic states", "method": {"name": "r²SCAN, with Löwdin's projections of the states", "program": "our DFT code", "known_error": "In our tests on 61 crystals, our DFT code and VASP agreed within 0.05 eV on a centre and 1 point on a share nine times in ten, but another choice of orbitals often changes a share by 10 to 60% of itself, and typically moves a centre by 0.1 eV, or by 0.3 for an early metal's d and 0.7 for a metal's p."}, "notes": ["Our DFT code projects the states on free atoms' orbitals, made orthogonal by Löwdin's method, and our own script averages over energy, so counts and shares are approximate.", "A shell's centre is the mean energy of the middle 80% of its filled states, over all its element's atoms, and its marks are the means around their 10% and 90% points. Its count includes its share of the bonds, so a formally empty shell has one too.", "What a shell has below the lowest energy that is counted, as in the 2s bands of N, O and F, is left out, so its count can be short.", "Energies are from the valence-band top, and states are counted down to −12 eV. A shell may have gaps between its marks, so its centre is a mean and needn't be a level. Weight in a distant band can pull a mark far out, and the centre too.", "The shares of the highest filled and the lowest empty state are means over any states that are degenerate with them. Those within 0.3 eV can differ, since a flatter band nearby can outweigh that state.", "The rest of the states lies in shells that aren't named, such as most elements' outer s, or in no orbital, as between the atoms. Most metals' empty p shells aren't projected on, so their neighbours' counts and shares take in part of that weight.", "The d shell of Pr is wide enough to take in part of the neighbours' states, so its weight in the filled states can be too high.", "The remaining notes are on the crystal's structure and ground state.", "Pr is calculated as trivalent, with its 4f electrons held in the core, so their moment and levels are left out. Its PAW file is pslibrary's, regenerated with an added f projector that was set by agreement with VASP.", "The gap in r²SCAN is usually too narrow, but the 4f levels that are left out, above all Pr's and Tb's, can really lie inside a wide gap, and make the real one narrower still."], "structure": {"cell": {"a": 4.039, "c": 10.238}, "sites": [["Pr", "2b", "1/3", "2/3", 0], ["N", "2a", 0, 0, 0.0574], ["H", "2a", 0, 0, 0.1575], ["Cl", "2b", "1/3", "2/3", 0.3063]], "relaxed_in": "r²SCAN", "starting_structure": "a calculated one, made by putting other elements into a structure from the Materials Project or the Crystallography Open Database and relaxing it with the learned potential PET-OMat"}, "values": {"filled_shells": {"Pr 5d": {"electrons_per_atom": 1.4, "centre_eV": -1.91, "lower_mark_eV": -4.2, "upper_mark_eV": -0.3}, "N 2p": {"electrons_per_atom": 4.2, "centre_eV": -1.3, "lower_mark_eV": -4.1, "upper_mark_eV": -0.1}, "H 1s": {"electrons_per_atom": 0.3, "centre_eV": -3.77, "lower_mark_eV": -4.4, "upper_mark_eV": -2.5}, "Cl 3p": {"electrons_per_atom": 5.5, "centre_eV": -3.08, "lower_mark_eV": -4.0, "upper_mark_eV": -2.3}}, "shares_within_0.3_eV_of_the_valence_band_top_percent": {"N 2p": 76, "Pr 5d": 16, "Cl 3p": 3, "the rest": 5}, "shares_within_0.3_eV_of_the_conduction_band_bottom_percent": {"Pr 5d": 82, "N 2p": 6, "Cl 3p": 2, "H 1s": 2, "the rest": 9}, "shares_of_the_highest_filled_state_percent": {"N 2p": 78, "Pr 5d": 13, "Cl 3p": 5, "the rest": 4}, "shares_of_the_lowest_empty_state_percent": {"Pr 5d": 65, "H 1s": 7, "N 2p": 1, "the rest": 27}}, "ground_state": {"method": "r²SCAN", "program": "our DFT code", "energy_above_hull_meV_per_atom": 0, "magnetic_order_without_4f_moments": "none"}, "run_times": {"this_property": ["Our DFT code, r²SCAN single point with density of states (8 atoms, 147 k-points, 1,536-point k-mesh for the density of states): 12 s on 16 vCPUs (Intel Xeon)."]}}